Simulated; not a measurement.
{"formula": "Na3I2Br", "space_group": "I4/mmm", "property": "refractive index and optical absorption", "method": {"name": "r²SCAN with spin–orbit coupling, by independent particles, with the shift that would give HSE06's gap without the coupling, and without excitons, local fields or phonons", "program": "dft", "known_error": "In our tests it missed 15 measured gaps of compounds of Tl, Pb or Bi by 0.4 eV on average, mostly too low, and eight refractive indices were 4% too high."}, "notes": ["Each transition is smeared by 0.1 eV, which limits how well an onset is placed.", "The onsets rest on HSE06's gap, which is too narrow in such halides, and leave out excitons, which lower a real edge and so take back part of that error. In our tests on five, that gap lay from 1.5 eV under the measured edge of absorption to 0.3 above it.", "The remaining notes are on the crystal's structure and ground state.", "The gap of a halide in r²SCAN+rVV10 is typically 25 to 35% too narrow, by our tests.", "With spin–orbit coupling a gap in r²SCAN+rVV10 is usually too narrow, so it needn't be nearer the real one than the gap without."], "values": {"refractive_index_at_long_wavelengths": 1.8, "electronic_permittivity": 3.24, "refractive_index_at_589_nm": 1.84, "birefringence_at_long_wavelengths": 0.002, "birefringence_at_589_nm": 0.002, "abbe_number": 27, "onset_of_direct_absorption_at_1_per_μm_eV": 4.58, "onset_above_band_gap_eV": 0.08, "onset_of_direct_absorption_at_10_per_μm_eV": 5.82, "direct_absorption_at_589_nm_per_μm": 0, "efficiency_of_an_ideal_solar_cell_0.5_μm_thick_by_direct_absorption_percent": 0.0}, "structure": {"cell": {"a": 4.428, "c": 18.684}, "sites": [["Na", "2a", 0, 0, 0], ["Na", "4e", 0, 0, 0.3415], ["I", "4e", 0, 0, 0.1664], ["Br", "2b", 0, 0, 0.5]], "relaxed_in": "r²SCAN+rVV10", "starting_structure": "a calculated one from the Alexandria database"}, "ground_state": {"method": "r²SCAN+rVV10", "program": "dft", "energy_above_hull_meV_per_atom": 15, "magnetic_order": "none"}, "notes_on_the_results": {"notes": ["Every transition is moved up by 0.29 eV, which without the coupling would make the least direct gap 4.82 eV, as in HSE06. The coupling narrows r²SCAN's least direct gap by 0.32 eV, to 4.21 eV, which the shift makes 4.50 eV. It narrows r²SCAN's band gap by 0.32 eV, and the same change turns the 4.82 eV in HSE06 into 4.50 eV.", "The polarisations' onsets lie close together: their spread, from where one reaches 1 per μm to where all do, is 0.06 eV.", "Up to 12 eV, the mean ε₂, smoothed by 0.1 eV, has peaks of 7.0 at 7.4 eV and 5.5 at 9.4 eV.", "Without the coupling, by the same functional and shift, absorption would reach 1 per μm at 4.85 eV, which is 0.03 eV above its band gap of 4.82 eV; the spread between polarisations would be 0.09 eV; the index at 589 nm would be 1.84; the Abbe number would be 27.6; a film's efficiency would be 0.0%."]}, "run_times": {"this_property": ["r²SCAN single point, 2 runs (6 atoms): 4 s (75 k-points) and 4 s (243 k-points) on 4 vCPUs (AMD EPYC).", "r²SCAN single point with band energies, 2 runs (6 atoms, 75 k-points): 3 s (bands at 3 k-points) and 5 s (bands at 54 k-points) on 4 vCPUs (AMD EPYC).", "HSE06 single point with band energies (6 atoms, 25 k-points, bands at 2 k-points): 5 s on 16 vCPUs (AMD EPYC).", "r²SCAN+SOC single point with band energies (6 atoms, 75 k-points, with a search for the band edges over many further k-points): 4 s on 16 vCPUs (AMD EPYC).", "r²SCAN+SOC single point with independent-particle optics (6 atoms, 147 k-points, 18,375-point k-mesh for the optics, 134 bands): 4.0 min on 16 vCPUs (AMD EPYC).", "r²SCAN single point with independent-particle optics (6 atoms, 147 k-points, 18,375-point k-mesh for the optics, 67 bands): 31 s on 16 vCPUs (AMD EPYC).", "r²SCAN single point with independent-particle optics (6 atoms, 100 k-points, 50-point k-mesh for the optics, 67 bands, k·p interpolation between the k-points): 22 s on 4 vCPUs (AMD EPYC).", "Together these used 78 vCPU-minutes."]}}